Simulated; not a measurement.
{"formula": "Co2Se3S", "space_group": "C2/m", "property": "orbital make-up of the electronic states", "method": {"name": "r²SCAN+rVV10, with Löwdin's projections of the states", "program": "our DFT code", "known_error": "In our tests on 61 crystals, our DFT code and VASP agreed within 0.05 eV on a centre and 1 point on a share nine times in ten, but another choice of orbitals often changes a share by 10 to 60% of itself, and typically moves a centre by 0.1 eV, or by 0.3 for an early metal's d and 0.7 for a metal's p."}, "notes": ["Our DFT code projects the states on free atoms' orbitals, made orthogonal by Löwdin's method, and our own script averages over energy, so counts and shares are approximate.", "A shell's centre is the mean energy of the middle 80% of its filled states, over all its element's atoms, and its marks are the means around their 10% and 90% points. Its count includes its share of the bonds, so a formally empty shell has one too.", "Energies are from the Fermi level, and states are counted down to −12 eV, or −17 for Se 4p and S 3p. A shell may have gaps between its marks, so its centre is a mean and needn't be a level. Weight in a distant band can pull a mark far out, and the centre too.", "Densities of states are of both spins, and are converged to about 5%, except beside narrow peaks and in dips. Those at the Fermi level are averaged over about 0.1 eV, so beside a steep edge they take in its tail.", "The rest of the states lies in shells that aren't named, such as most elements' outer s, or in no orbital, as between the atoms. Most metals' empty p shells aren't projected on, so their neighbours' counts and shares take in part of that weight.", "These states are calculated without spin–orbit coupling, which would split Se 4p."], "structure": {"cell": {"a": 11.772, "b": 3.403, "c": 11.79, "beta": 119.81}, "sites": [["Co", "4i", 0.2477, 0, 0.3693], ["Co", "4i", 0.2474, 0, 0.8669], ["Se", "4i", 0.1278, 0, 0.4829], ["Se", "4i", 0.13, 0, 0.9809], ["Se", "4i", 0.3819, 0, 0.7727], ["S", "4i", 0.3606, 0, 0.2651]], "relaxed_in": "r²SCAN+rVV10", "starting_structure": "a calculated one from the Alexandria database"}, "values": {"filled_shells": {"Co 3d": {"electrons_per_atom": 7.7, "centre_eV": -1.8, "lower_mark_eV": -4.0, "upper_mark_eV": -0.6}, "Se 4p": {"electrons_per_atom": 4.3, "centre_eV": -3.48, "lower_mark_eV": -5.9, "upper_mark_eV": -0.8}, "S 3p": {"electrons_per_atom": 4.4, "centre_eV": -3.75, "lower_mark_eV": -5.9, "upper_mark_eV": -0.9}}, "states_at_the_fermi_level_per_eV_per_atom": 0.57, "mean_states_per_eV_per_atom_in_ranges_from_the_fermi_level": {"−1.5 to 0 eV": 1.29, "−0.3 to 0 eV": 0.66, "0 to 0.3 eV": 0.5, "0 to 1.5 eV": 0.34}, "shares_at_the_fermi_level_percent": {"Se 4p": 42, "Co 3d": 41, "S 3p": 14, "the rest": 3}, "states_at_the_fermi_level_per_eV_per_atom_of_its_element": {"Co 3d": 0.71, "Se 4p": 0.48, "S 3p": 0.48}}, "ground_state": {"method": "r²SCAN+rVV10", "program": "our DFT code", "energy_above_hull_meV_per_atom": 76, "magnetic_order": "none"}, "notes_on_the_results": {"notes": ["Within 1.5 eV of the Fermi level the density of states, per eV and atom and averaged over about 0.1 eV, is highest (2.33) at −1.15 eV. It stays above half of that from −1.38 to −0.63 eV. Within 1.5 eV of the Fermi level it is lowest (0.10) at +0.95 eV."]}, "run_times": {"this_property": ["Our DFT code, r²SCAN+rVV10 single point with density of states (12 atoms, 11×11×11 k-mesh, 20×20×20 k-mesh for the density of states): 6.4 min on 16 vCPUs (Intel Xeon)."]}}